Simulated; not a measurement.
{"formula": "SbOF", "space_group": "Pnma", "property": "point defect", "of": {"defect": "F on O's site"}, "method": {"name": "HSE06 supercell at one k-point, with the atoms held where r²SCAN+rVV10 left them after a search in PBEsol, and corrected for its size", "program": "VASP 6.6.1, with our DFT code for the band gap and the permittivities, and pydefect 0.10.1 for the correction", "known_error": "This sort of defect wasn't checked systematically, but donors' levels deeper than 0.1 eV were 0.3 eV from measured ones on average, and anion vacancies' 0.5 eV."}, "notes": ["Charges from +1 to −1 were calculated, in a supercell of 48 atoms whose images lie 9.8 Å apart. There, at one mean-value k-point, away from Γ, VASP relaxed ten defect structures with PBEsol, and then, with r²SCAN+rVV10, the best at each charge that the defect held. A relaxation stops, often at its first step in the second functional, once it is predicted to gain under 4 meV more in the first or 8 meV in the second, and that gain is counted. One that runs out of steps may have up to 50 meV left. The size correction (after Kumagai and Oba) uses a static permittivity of 7 to 44 by axis.", "Only the nearest neighbours are listed, so longer bonds may be left out.", "The remaining notes are on the crystal's structure and ground state.", "The gap in r²SCAN+rVV10 is typically 20 to 30% too narrow, by our tests."], "caution": "Some of these results are doubtful; see the notes after them.", "structure": {"cell": {"a": 8.861, "b": 4.074, "c": 5.36}, "sites": [["Sb", "4c", 0.0718, 0.25, 0.2188], ["O", "4c", 0.4426, 0.25, 0.5891], ["F", "4c", 0.2666, 0.25, 0.0428]], "relaxed_in": "r²SCAN+rVV10", "starting_structure": "a measured one from the Crystallography Open Database"}, "values": {"host_band_gap_eV": 4.18, "stable_charges": [1, 0, -1], "transition_levels": [{"charges": "+1/0", "above_valence_band_eV": 3.06, "below_conduction_band_eV": 1.13}, {"charges": "0/-1", "above_valence_band_eV": 3.07, "below_conduction_band_eV": 1.12}]}, "ground_state": {"method": "r²SCAN+rVV10", "program": "our DFT code", "energy_above_hull_meV_per_atom": 0, "magnetic_order": "none"}, "notes_on_the_results": {"notes": ["VASP then ran HSE06 on three of the defect's structures and on the perfect cell, with the atoms held. Those are the states that were stable in r²SCAN or might become so, and the hybrid hasn't tested any other charge. The valence-band top is the perfect cell's highest level, moved by r²SCAN's step from its k-point to the true top, and the gap of 4.2 eV is HSE06's by our DFT code. These values leave out spin–orbit coupling, which narrows the ground state's gap by 0.03 eV.", "As the Fermi level rises through the gap, the defect's charge goes from +1 to 0, then −1. (+1/0) lies 3.06 eV above the valence-band top and 1.13 eV below the conduction-band bottom. (0/−1) lies 3.07 eV above the valence-band top and 1.12 eV below the conduction-band bottom.", "Counting from the valence-band top, the study from r²SCAN+rVV10's energies, in the same gap, has (+1/0) at 2.77 eV; (0/−1) at 2.90 eV.", "At a charge of +1, it has 3 Sb at 2.14 to 2.35 Å and 2 O at 2.43 Å, where O had 3 Sb at 2.01 to 2.16 Å and 2 O at 2.47 Å. At a charge of 0, with one unpaired electron and 64% of the atoms' spin on one Sb, it has 2 Sb at 2.23 Å, 3 F at 2.57 to 2.61 Å and 2 O at 2.70 Å, where O had 3 Sb at 2.01 to 2.16 Å, 2 O at 2.47 Å and 2 F at 2.77 Å (of which 1 Sb is now 2.89 Å away), and lies 0.8 Å off the site, and one F atom has moved 1.6 Å towards the defect's site. At a charge of −1, it has 2 Sb at 2.23 Å and 3 F at 2.50 to 2.53 Å, where O had 3 Sb at 2.01 to 2.16 Å (of which 1 Sb is now 3.04 Å away), and lies 0.8 Å off the site, and one F atom has moved 1.7 Å towards the defect's site.", "At a charge of −1 at least one starting structure didn't settle, or rearranged the whole cell, and is left out.", "The charge 0 is stable by only 0.01 eV, which is within this method's error, so it may not be stable at all. HSE06 often makes so wide a gap too narrow, by a few tenths of an eV or, in the widest, by over 2 eV, so levels may lie further from one edge or both than is given, and one just inside the true gap may be missed."]}, "run_times": {"this_property": ["Our DFT code, r²SCAN single point, 2 runs (12 atoms): 7 s (48 k-points) and 9 s (180 k-points) on 4 vCPUs (AMD EPYC).", "Our DFT code, r²SCAN single point with band energies, 4 runs (12 atoms): from 9 s (48 k-points, bands at 6 k-points) to 19 s (48 k-points, bands at 84 k-points) on 4 vCPUs (AMD EPYC), summing to 52 s.", "Our DFT code, HSE06 single point with band energies (12 atoms, 32 k-points, bands at 3 k-points): 36 s on 16 vCPUs (AMD EPYC).", "Our DFT code, r²SCAN DFPT Γ-point phonons, permittivity and Born charges with their ground state (12 atoms, 48 k-points, further k-points of its own for the field's response): 24 s on 16 vCPUs (AMD EPYC).", "pydefect, finite-size charge corrections, 11 runs: 2 to 3 s each on 4 vCPUs, summing to 27 s.", "Its runs, timed or not, include those on the perfect crystal, and the semilocal search for the defect's structures."]}}